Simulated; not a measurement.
{"formula": "BaAc2H8", "space_group": "Immm", "property": "relaxed structure and formation energy", "method": {"name": "r²SCAN", "program": "dft", "known_error": "On compounds other than oxides and halides in our tests, it missed measured formation enthalpies by 0.06 eV per atom and volumes by 1.6% on average."}, "notes": ["A learned potential took the relaxation's first steps, and DFT finished it. No distortion of lower symmetry was looked for, except any that an order of spins or orbitals brings, so the crystal may be unstable against one.", "The values with spin–orbit coupling rest on a further run, with no atom moved. All the others leave it out.", "The hull is built from a list of measured and predicted phases of these elements, in the same method. Most of those were relaxed by a learned potential and then loosely by DFT, which in a few left the potential's cell as it was.", "The formation energy leaves out zero-point energy, which matters with so much hydrogen.", "A label such as H1 counts that element's sites, in the structure's order.", "The formation energy is relative to bcc Ba, fcc Ac and H₂ molecules.", "Our list of phases has no other structure of this formula, so none was compared.", "Actinium has no stable isotope, so this crystal is radioactive.", "The gap in r²SCAN is typically 20 to 30% too narrow, by our tests."], "structure": {"cell": {"a": 4.181, "b": 6.014, "c": 12.553}, "sites": [["Ba", "2a", 0, 0, 0], ["Ac", "4i", 0, 0, 0.3206], ["H", "4h", 0, 0.2055, 0.5], ["H", "4j", 0.5, 0, 0.1764], ["H", "8l", 0, 0.2751, 0.1614]], "relaxed_in": "r²SCAN", "before_relaxation": {"source": "a calculated one from the Alexandria database", "space_group": "Immm", "cell": {"a": 4.17, "b": 5.951, "c": 12.526}, "sites": [["Ba", "2a", 0, 0, 0], ["Ac", "4i", 0, 0, 0.3207], ["H", "4h", 0, 0.2057, 0.5], ["H", "4j", 0.5, 0, 0.177], ["H", "8l", 0, 0.2748, 0.1621]]}}, "values": {"formation_energy_eV_per_atom": -0.666, "energy_above_hull_meV_per_atom": 0, "cohesive_energy_eV_per_atom": 3.19, "band_gap_eV": 2.11, "gap_is_direct": false, "least_direct_gap_eV": 3.13, "density_g_per_cm3": 6.31, "volume_Å3_per_atom": 14.35, "magnetic_order": "none", "formation_energy_with_spin_orbit_eV_per_atom": -0.666, "band_gap_with_spin_orbit_eV": 2.11, "least_direct_gap_with_spin_orbit_eV": 3.13, "dimensions_of_bonding": 3, "is_polar": false, "nearest_neighbours_Å": {"H–H": 2.44, "Ac–H": 2.5, "Ba–H": 2.62}, "neighbours": {"Ba": "12 H (4 at 2.62, 4 at 2.74 and 4 at 3.05 Å) [BaH₁₂ cuboctahedron]", "Ac": "12 H at 2.50 to 3.01 Å [distorted AcH₁₂ anticuboctahedron]", "H1": "1 H at 2.47 Å, 2 Ac at 2.57 Å and 2 Ba at 2.74 Å", "H2": "2 H at 2.44 Å (67° apart), 4 Ac (2 at 2.77 and 2 at 3.01 Å) and 2 Ba at 3.05 Å", "H3": "1 H at 2.44 Å, 3 Ac (2 at 2.50 and 1 at 2.59 Å) and 1 Ba at 2.62 Å"}, "lowest_mixture_of_other_formulas": [{"formula": "AcH3", "space_group": "Fm-3m", "share_of_atoms": 0.727, "formation_energy_eV_per_atom": -0.675, "structure_is_from": "the Materials Project"}, {"formula": "BaH2", "space_group": "Pnma", "share_of_atoms": 0.273, "formation_energy_eV_per_atom": -0.637, "structure_is_from": "the Materials Project"}], "energy_above_that_mixture_meV_per_atom": -2}, "notes_on_the_results": {"notes": ["Through its 12 H, Ba shares faces with 2 Ba and 10 Ac, and corners with 4 Ac. Through its 12 H, Ac shares faces with 5 Ba and 6 Ac, an edge with 1 Ac, and corners with 2 Ba and 2 Ac.", "The relaxed crystal is itself among the listed phases, one from Alexandria.", "No moments survive from a start with parallel spins.", "The band gap is indirect, from a point near k = (0, 0.18, 1) to a point near k = (0.43, 0, 1). The least direct gap lies at the zone-boundary point k = (0.5, 0, 0.5). Here k is in the reciprocal axes of the conventional cell."]}, "run_times": {"relaxation_and_ground_state": ["The learned potential PET-MAD, first guess at the structure, which DFT may not use (11 atoms): 16 s on 4 vCPUs (AMD EPYC).", "r²SCAN single point, 3 runs (11 atoms): from 8 s (48 k-points) to 34 s (72 k-points, spin-polarised) on 4 vCPUs (Intel Xeon), summing to 51 s.", "r²SCAN relaxation (11 atoms, 72 k-points, 7 steps): 44 s on 4 vCPUs (Intel Xeon).", "r²SCAN single point with band energies, 4 runs (11 atoms, 64 k-points): from 6 s (bands at 11 k-points) to 17 s (bands at 48 k-points) on 4 vCPUs (Intel Xeon), summing to 50 s.", "r²SCAN+SOC single point with band energies (11 atoms, 48 k-points, bands at 12 k-points): 8 s on 16 vCPUs (AMD EPYC).", "Together these used 13 vCPU-minutes."]}}